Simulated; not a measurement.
{"formula": "KCo2Se2", "space_group": "I4/mmm", "property": "magnetic ground state among collinear orders", "method": {"name": "r²SCAN", "program": "dft", "known_error": "On insulators without a U in our tests, it told rightly whether a magnet has a net moment or is an antiferromagnet in 124 of 135, missed measured ordered moments by 0.4 μB on average, and gave an order to 9 of 22 that really have none. Its competing phases and elements may have used one too. Put on one zero, their energies agreed within 0.13 meV per atom in nine of ten, but about one magnetic run in fifty ended in another state."}, "notes": ["The moments are spins alone, and a site's is that within a sphere whose radius is about 0.4 of its atom's shortest bond.", "r²SCAN's large moments can open a gap in a chalcogenide or pnictide of Fe, Co or Ni that is really a metal, as FeSe is, though a real gap may also be over twice as wide.", "r²SCAN puts the magnetic metals Cr, Fe and Co too low in energy beside many of their compounds, so this crystal's energy above the hull may be too high."], "caution": "Some of these results are doubtful; see the notes after them.", "structure": {"cell": {"a": 3.817, "c": 14.336}, "sites": [["K", "2a", 0, 0, 0], ["Co", "4d", 0, 0.5, 0.25], ["Se", "4e", 0, 0, 0.3561]], "relaxed_in": "r²SCAN", "starting_structure": "a calculated one from the Materials Project"}, "values": {"magnetic_order": "antiferromagnetic", "kind_of_order_is_decided_in_this_method": false, "net_moment_μB_per_formula_unit": 0.0, "site_moments_μB": {"Co": [2.06, -2.06], "Se": [0.13, -0.13, 0.0]}, "list_of_orders": [{"order": "spins opposed in none of the Co–Co pairs at 2.69 Å and all at 7.21 Å", "energy_meV_per_magnetic_atom": -1.6}, {"order": "spins opposed in none of the Co–Co pairs at 2.69 Å and half at 7.21 Å", "energy_meV_per_magnetic_atom": -0.7}, {"order": "parallel spins", "energy_meV_per_magnetic_atom": 0}, {"order": "the ground state's order (spins opposed in 1/4 of the Co–Co pairs at 2.69 Å and all at 7.21 Å)", "energy_meV_per_magnetic_atom": 32}, {"order": "spins opposed in all of the Co–Co pairs at 2.69 Å and all at 7.21 Å", "energy_meV_per_magnetic_atom": 266}]}, "measured": ["The measured magnetic order is ferromagnetic, at 3.5 K, by magnetometry and neutron diffraction, on a powder (Taskesen et al., Chemistry of Materials, 2025).", "The measured ordered moment of its Co atoms is 0.6 ± 0.1 μB, at 3.5 K, by neutron diffraction, on a powder (Taskesen et al., Chemistry of Materials, 2025).", "A real order can be non-collinear, or repeat over a longer distance than any of the few arrangements that are calculated.", "An ordered moment that is measured by neutrons includes the orbital part, and in an antiferromagnet is lowered by zero-point fluctuations of the spins, while a calculated one is the spin within a sphere."], "ground_state": {"method": "r²SCAN", "program": "dft", "energy_above_hull_meV_per_atom": 45}, "notes_on_the_results": {"notes": ["The lowest orders lie so close that the rougher and the final runs rank them differently, so the kind of order isn't decided.", "By their coarse meshes of k-points, the list's energies can be several meV off.", "Spins are opposed in 1/4 of the Co–Co pairs at 2.70 Å and in half at 3.82 Å.", "This is the lowest state found from 16 collinear starts. The list's distances and energies, per Co, are from rougher runs with fewer k-points, on the structure relaxed from parallel spins. With the two compared states relaxed and with the full k-points, this state lies 1.9 meV per Co below parallel spins. The order that is lowest in the list ends 0.3 meV per Co above this one. The list leaves out further states, from +34 up. In the list, the states at −1.6, −0.7, 0 and +266 are metals.", "In its magnetic order, a distortion strains the crystal by up to 0.4% and shifts atoms by up to 0.09 Å, which is averaged out in the structure that is given."]}}